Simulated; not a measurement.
{"formula": "Cu3SbS3", "space_group": "P2_1/c", "property": "orbital make-up of the electronic states", "method": {"name": "r²SCAN, with Löwdin's projections of the states", "program": "our DFT code", "known_error": "In our tests on 61 crystals, our DFT code and VASP agreed within 0.05 eV on a centre and 1 point on a share nine times in ten, but another choice of orbitals often changes a share by 10 to 60% of itself, and typically moves a centre by 0.1 eV, or by 0.3 for an early metal's d and 0.7 for a metal's p."}, "notes": ["Our DFT code projects the states on free atoms' orbitals, made orthogonal by Löwdin's method, and our own script averages over energy, so counts and shares are approximate.", "A shell's centre is the mean energy of the middle 80% of its filled states, over all its element's atoms, and its marks are the means around their 10% and 90% points. Its count includes its share of the bonds, so a formally empty shell has one too.", "Energies are from the valence-band top, and states are counted down to −12 eV, or −17 for Sb 5s, Sb 5p and S 3p. A shell may have gaps between its marks, so its centre is a mean and needn't be a level. Weight in a distant band can pull a mark far out, and the centre too.", "The shares of the highest filled and the lowest empty state are means over any states that are degenerate with them. Those within 0.3 eV can differ, since a flatter band nearby can outweigh that state.", "The rest of the states lies in shells that aren't named, such as most elements' outer s, or in no orbital, as between the atoms. Most metals' empty p shells aren't projected on, so their neighbours' counts and shares take in part of that weight.", "These states are calculated without spin–orbit coupling, which would split Sb 5p.", "The remaining notes are on the crystal's structure and ground state.", "r²SCAN puts Cu's and Ag's filled d levels too high, so such a compound's gap is typically 0.6 to 1.1 eV too narrow, and can close."], "values": {"filled_shells": {"Cu 3d": {"electrons_per_atom": 9.8, "centre_eV": -2.24, "lower_mark_eV": -4.0, "upper_mark_eV": -1.1}, "Sb 5s": {"electrons_per_atom": 1.8, "centre_eV": -9.03, "lower_mark_eV": -14.7, "upper_mark_eV": -2.8}, "Sb 5p": {"electrons_per_atom": 2.5, "centre_eV": null, "lower_mark_eV": null, "upper_mark_eV": -1.4}, "S 3p": {"electrons_per_atom": 4.8, "centre_eV": -4.3, "lower_mark_eV": -6.6, "upper_mark_eV": -1.0}}, "shares_within_0.3_eV_of_the_valence_band_top_percent": {"Cu 3d": 51, "S 3p": 42, "Sb 5p": 2, "the rest": 5}, "shares_within_0.3_eV_of_the_conduction_band_bottom_percent": {"Sb 5p": 50, "S 3p": 17, "Cu 3d": 7, "Sb 5s": 1, "the rest": 25}, "shares_of_the_highest_filled_state_percent": {"Cu 3d": 51, "S 3p": 45, "Sb 5p": 1, "the rest": 4}, "shares_of_the_lowest_empty_state_percent": {"Sb 5p": 55, "S 3p": 15, "Cu 3d": 8, "the rest": 22}}, "structure": {"cell": {"a": 7.771, "b": 10.202, "c": 13.441, "beta": 90.21}, "sites": [["Cu", "4e", 0.0541, 0.0477, 0.14], ["Cu", "4e", 0.1556, 0.5933, 0.7979], ["Cu", "4e", 0.2243, 0.1029, 0.575], ["Cu", "4e", 0.3046, 0.6064, 0.3273], ["Cu", "4e", 0.3388, 0.1038, 0.0474], ["Cu", "4e", 0.4376, 0.5339, 0.9006], ["Sb", "4e", 0.2138, 0.7466, 0.0546], ["Sb", "4e", 0.2867, 0.2425, 0.8028], ["S", "4e", 0.0568, 0.2365, 0.6713], ["S", "4e", 0.1807, 0.0741, 0.41], ["S", "4e", 0.1832, 0.0644, 0.9098], ["S", "4e", 0.3097, 0.5669, 0.6584], ["S", "4e", 0.3294, 0.5709, 0.1634], ["S", "4e", 0.4477, 0.7529, 0.9264]], "relaxed_in": "r²SCAN", "starting_structure": "a calculated one from the Materials Project"}, "ground_state": {"method": "r²SCAN", "program": "our DFT code", "energy_above_hull_meV_per_atom": 44, "magnetic_order": "none"}, "notes_on_the_results": {"notes": ["Part of Sb 5p lies far down, among the s bands, which pull its lower mark down to −12.1 eV, and can pull its centre too, which comes out at −4.79 eV, so neither is given as a value."]}, "run_times": {"this_property": ["Our DFT code, r²SCAN single point with density of states (56 atoms, 36 k-points, 210-point k-mesh for the density of states): 10 min on 16 vCPUs (AMD EPYC)."]}}